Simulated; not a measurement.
{"formula": "ScHf3Zr3", "space_group": "P6_3/m", "property": "Bader charges", "method": {"name": "r²SCAN, with Bader's analysis of the density", "program": "our DFT code", "known_error": "In our tests on over 100 crystals, our DFT code's and VASP's mean charges of an element differed by 0.01 e in the median, and by about 0.3 e at most, in perchlorates, where our DFT code's match a calculation with all the electrons."}, "notes": ["A Bader charge is not an oxidation state: in a salt it's usually smaller, and in an alloy it also counts how the atoms share the space.", "Our own script averages the atoms' charges, and gives any maximum of the density on a bond between two like atoms of a non-metal or metalloid to those atoms.", "Electrons between the atoms, as in an electride, count as an atom's unless the density has a maximum there.", "The values leave out spin–orbit coupling."], "values": {"mean_charges_e": {"Sc": 1.18, "Hf": -0.42, "Zr": 0.03}, "mean_basin_volumes_Å3": {"Sc": 13.5, "Hf": 25.5, "Zr": 23.7}}, "structure": {"cell": {"a": 8.566, "c": 5.076}, "sites": [["Sc", "2c", "1/3", "2/3", 0.25], ["Hf", "6h", 0.046, 0.2337, 0.25], ["Zr", "6h", 0.4699, 0.3774, 0.25]], "relaxed_in": "r²SCAN", "starting_structure": "a calculated one from the Alexandria database"}, "ground_state": {"method": "r²SCAN", "program": "our DFT code", "energy_above_hull_meV_per_atom": 12, "magnetic_order": "none"}, "run_times": {"this_property": ["Our DFT code, r²SCAN single point with Bader charges (14 atoms, 360 k-points): 39 s on 16 vCPUs (Intel Xeon)."]}}